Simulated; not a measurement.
{"formula": "C12H13ClO", "space_group": "Cc", "property": "relaxed structure and formation energy", "method": {"name": "r²SCAN+rVV10", "program": "dft", "known_error": "On molecular and organic crystals with hydrogen in our tests, none with a Hubbard U, it put 14 formation energies 0.1 eV per atom below their measured enthalpies, and made volumes 5% too small, on average. Its competing phases and elements may have used any of our builds. Put on one zero, their energies agreed within 0.13 meV per atom in nine of ten, but about one magnetic run in fifty ended in another state."}, "notes": ["The hull is built from a list of measured and predicted phases of these elements, in the same method. Most of those were relaxed by a learned potential and then loosely by DFT, which in a few left the potential's cell as it was.", "The formation energy leaves out zero-point energy, which matters with so much hydrogen.", "The cohesive energy is relative to free atoms, and not to free molecules.", "An organic compound can lie far above the hull and still keep, since its bonds change only over high barriers.", "The groups are judged by their atoms' distances, and leave out bonds to metals.", "A label such as C1 counts that element's sites, in the structure's order.", "The formation energy is relative to graphite, H₂ molecules, O₂ molecules and Cl₂ molecules.", "Our list of phases has no other structure of this formula, so none was compared.", "In a crystal of molecules, the gap in r²SCAN+rVV10 was typically 35 to 45% narrower than by G₀W₀ in our tests."], "values": {"formation_energy_eV_per_atom": -0.042, "energy_above_hull_meV_per_atom": 256, "cohesive_energy_eV_per_atom": 4.75, "band_gap_eV": 3.06, "gap_is_direct": true, "least_direct_gap_eV": 3.06, "density_g_per_cm3": 1.3, "volume_Å3_per_atom": 9.87, "magnetic_order": "none", "covalent_groups_of_non_metals_per_formula_unit": {"C12H13ClO": 1}, "dimensions_of_bonding": 0, "is_polar": true, "nearest_neighbours_Å": {"C–H": 1.08, "C–C": 1.31, "C–O": 1.32, "C–Cl": 1.74}, "neighbours": {"C1, C2, C7 and C11": "1 H at 1.08 to 1.09 Å and 2 C at 1.38 to 1.41 Å (C–C–C 119 to 121°)", "C3 and C4": "3 H at 1.09 to 1.10 Å and 1 C at 1.52 Å", "C5": "2 C at 1.39 Å (121° apart) and 1 Cl at 1.74 Å", "C6": "4 C (1 at 1.47, 2 at 1.52 and 1 at 1.54 Å)", "C8": "2 C at 1.31 and 1.47 Å and 1 O at 1.32 Å", "C9 and C12": "3 C at 1.31 to 1.54 Å", "C10": "3 H (1 at 1.08 and 2 at 1.09 Å) and 1 O at 1.44 Å", "H1, H2, H3, H4, H5, H6, H7, H8, H9, H10, H11, H12 and H13": "1 C at 1.08 to 1.10 Å", "O": "2 C at 1.32 and 1.44 Å (114° apart)", "Cl": "1 C at 1.74 Å"}, "lowest_mixture_of_other_formulas": [{"formula": "CH4", "space_group": "I-43m", "share_of_atoms": 0.463, "formation_energy_eV_per_atom": -0.258, "structure_is_from": "the Materials Project"}, {"formula": "C", "share_of_atoms": 0.352}, {"formula": "(H3O)Cl", "space_group": "R3m", "share_of_atoms": 0.185, "formation_energy_eV_per_atom": -0.969, "structure_is_from": "the Materials Project"}], "energy_above_that_mixture_meV_per_atom": 256}, "structure": {"cell": {"a": 11.262, "b": 18.652, "c": 5.808, "beta": 119.13}, "sites": [["C", "4a", 0, 0.0656, 0], ["C", "4a", 0.0373, 0.1376, 0.6182], ["C", "4a", 0.0486, 0.3235, 0.7914], ["C", "4a", 0.0661, 0.4268, 0.5251], ["C", "4a", 0.1296, 0.0815, 0.0421], ["C", "4a", 0.1318, 0.3593, 0.6826], ["C", "4a", 0.1491, 0.1166, 0.8517], ["C", "4a", 0.221, 0.316, 0.619], ["C", "4a", 0.2877, 0.3536, 0.8349], ["C", "4a", 0.3469, 0.2418, 0.4995], ["C", "4a", 0.3884, 0.4138, 0.2641], ["C", "4a", 0.4047, 0.3767, 0.0708], ["H", "4a", 0.026, 0.3614, 0.909], ["H", "4a", 0.0526, 0.1654, 0.4709], ["H", "4a", 0.0431, 0.4649, 0.6411], ["H", "4a", 0.1017, 0.2776, 0.9147], ["H", "4a", 0.1329, 0.4528, 0.4636], ["H", "4a", 0.2512, 0.1266, 0.8858], ["H", "4a", 0.2866, 0.4254, 0.2296], ["H", "4a", 0.3273, 0.2046, 0.3415], ["H", "4a", 0.3955, 0.2139, 0.6889], ["H", "4a", 0.4108, 0.286, 0.5012], ["H", "4a", 0.4511, 0.1955, 0.1316], ["H", "4a", 0.4696, 0.0854, 0.8486], ["H", "4a", 0.4869, 0.4623, 0.6496], ["O", "4a", 0.2157, 0.2686, 0.4454], ["Cl", "4a", 0.27, 0.056, 0.3361]], "relaxed_in": "r²SCAN+rVV10", "before_relaxation": {"source": "a measured one from the Crystallography Open Database", "space_group": "Cc", "cell": {"a": 11.38, "b": 19.099, "c": 5.828, "beta": 119.19}, "sites": [["C", "4a", 0, 0.0652, 0], ["C", "4a", 0.0364, 0.1384, 0.6249], ["C", "4a", 0.0514, 0.3278, 0.7985], ["C", "4a", 0.0726, 0.426, 0.5247], ["C", "4a", 0.1272, 0.0819, 0.0417], ["C", "4a", 0.1343, 0.361, 0.6875], ["C", "4a", 0.1468, 0.1177, 0.8564], ["C", "4a", 0.2233, 0.3166, 0.6312], ["C", "4a", 0.2889, 0.354, 0.8411], ["C", "4a", 0.3471, 0.2428, 0.5163], ["C", "4a", 0.3896, 0.4142, 0.2668], ["C", "4a", 0.4056, 0.3769, 0.0771], ["H", "4a", 0.0336, 0.363, 0.893], ["H", "4a", 0.0496, 0.164, 0.496], ["H", "4a", 0.0516, 0.46, 0.623], ["H", "4a", 0.0976, 0.286, 0.909], ["H", "4a", 0.1356, 0.45, 0.48], ["H", "4a", 0.2346, 0.128, 0.876], ["H", "4a", 0.3026, 0.422, 0.241], ["H", "4a", 0.3346, 0.207, 0.394], ["H", "4a", 0.3956, 0.222, 0.692], ["H", "4a", 0.4006, 0.28, 0.505], ["H", "4a", 0.4626, 0.187, 0.153], ["H", "4a", 0.4816, 0.085, 0.866], ["H", "4a", 0.4876, 0.463, 0.633], ["O", "4a", 0.2182, 0.2685, 0.46], ["Cl", "4a", 0.2664, 0.0565, 0.3333]]}}, "measured": ["Measured at 120 K: a = 11.380 Å, b = 19.099 Å, c = 5.828 Å and β = 119.19° (Acta Chemica Scandinavica, 1989; COD 1560300). The relaxed volume is 3.6% smaller. In the measured cell, the relaxed fractional coordinates put every atom but H within 0.09 Å of its measured place, and every H within 0.25 Å. A measured place of H is often rough, above all where it was found with X-rays, which hardly see H and put it too near the atom that it is bonded to."], "notes_on_the_results": {"notes": ["DFT reaches this structure both by itself and after a learned potential has taken the relaxation's first steps. No distortion of lower symmetry was looked for, except any that an order of spins or orbitals brings, so the crystal may be unstable against one.", "The strongest bonds, judged by their lengths, form separate C₁₂H₁₃OCl groups, and the shortest contact between those is H–H at 2.25 Å. Between atoms other than H it is C–C at 3.28 Å.", "No moments survive from a start with parallel spins.", "The band gap is direct, at a point near k = (0.46, 0.89, −0.43). Here k is in the reciprocal axes of the conventional cell."]}, "run_times": {"relaxation_and_ground_state": ["The learned potential PET-MAD, first guess at the structure, which DFT may not use (54 atoms): 22 s on 4 vCPUs (Intel Xeon).", "r²SCAN+rVV10 single point, 2 runs (54 atoms, 16 k-points, spin-polarised): 13 to 17 s each on 16 vCPUs (AMD EPYC).", "r²SCAN+rVV10 relaxation, 3 runs (54 atoms): from 24 s (80 k-points, 2 steps) to 37 s (16 k-points, 15 steps) on 16 vCPUs (AMD EPYC), summing to 87 s.", "r²SCAN+rVV10 single point with band energies, 3 runs (54 atoms, 24 k-points): from 19 s (bands at 35 k-points) to 32 s (bands at 71 k-points) on 16 vCPUs (AMD EPYC), summing to 80 s.", "Together these used 54 vCPU-minutes."]}}